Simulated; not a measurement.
{"formula": "MnIn2F8", "space_group": "C2/m", "property": "band gap", "method": {"name": "HSE06, without phonons or spin–orbit coupling", "program": "dft", "known_error": "We have no test on such magnets, and in our tests on 44 magnetic insulators of 3d metals HSE06 missed the measured gap by 0.7 eV on average."}, "notes": ["Whether the gap is direct is judged in the zone of the magnetic cell, which is twice as large as the crystal's primitive cell and folds its bands.", "Excitations within a partly filled d shell can absorb light far below this gap.", "HSE06 with spin–orbit coupling isn't set up here for magnets.", "Spin–orbit coupling, which is left out, may change this gap.", "The remaining notes are on the crystal's structure and ground state.", "r²SCAN+U can choose the wrong magnetic order, or give one to a crystal that really has none."], "values": {"band_gap_eV": 3.21, "gap_type": "indirect", "least_direct_gap_eV": 3.41, "band_gap_with_spin_orbit_eV": null, "sizes_of_the_largest_moments_within_atomic_spheres_μB": {"Mn": 4.17}}, "structure": {"cell": {"a": 8.867, "b": 6.678, "c": 5.153, "beta": 104.16}, "sites": [["Mn", "2a", 0, 0, 0], ["In", "4i", 0.3201, 0, 0.5631], ["F", "4i", 0.1661, 0, 0.7964], ["F", "4i", 0.4361, 0, 0.252], ["F", "8j", 0.1455, 0.1939, 0.2988]], "relaxed_in": "r²SCAN+U (U = 1.7 eV on Mn)", "starting_structure": "a calculated one from the Alexandria database"}, "ground_state": {"method": "r²SCAN+U", "program": "dft", "energy_above_hull_meV_per_atom": 21, "band_gap_eV": 2.14, "magnetic_order": "antiferromagnetic"}, "run_times": {"this_property": ["HSE06 single point with band energies (22 atoms, 3×3×3 k-mesh, bands at 5 k-points, spin-polarised): 52 s on 16 vCPUs (AMD EPYC)."]}}